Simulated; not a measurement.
{"formula": "CdZn4S5", "space_group": "P3m1", "property": "spontaneous polarisation and its reversal", "method": {"name": "r²SCAN, by the Berry phase along a path from a relaxed non-polar structure, at 0 K", "program": "The DFT code, with our own scripts for that structure, the path, the branch and the barrier", "known_error": "In our tests on 22 ferroelectric phases, the polarisation at 0 K was typically 28% from the one measured at finite temperature and usually too high, by half or more in all five with barriers under 5 meV per atom. At worst it was 6.6 times the measured one in SrBi₂Ta₂O₉ and 3.5 times in Sn₂P₂S₆, or 1.9 and 2.3 times other published values, which we took up only after seeing those misses. No measurement tests the barrier or the field."}, "notes": ["The polarisation is the change from the reference, a non-polar structure halfway to the reversed crystal, on the one branch that the Berry phase follows over 6 points of a path from there to the crystal, which are interpolated and not relaxed. It is the charge that this route carries, and one that moves other atoms, or turns whole molecules, can give another size or the opposite sign.", "The reference was relaxed with its symmetry held, and is given with its own axes, origin and order of sites.", "The shifts of the crystal's sites run from the reference to the crystal, and are measured from the mean of the S atoms.", "The reference is the top of the path. Another route could be easier.", "The ideal field comes from the path's steepest slope of the energy against the polarisation, with the whole crystal turning over at once. Real crystals switch at far lower fields, by moving the walls between domains, if they don't break down first.", "The search went on to far references, which take a large shear, or a shift of over 1.2 Å for some atom or 0.56 Å as a root mean square.", "The remaining notes are on the crystal's structure and ground state.", "The gap in r²SCAN is typically 20 to 30% too narrow, by our tests."], "structure": {"cell": {"a": 3.864, "c": 31.972}, "sites": [["Cd", "1a", 0, 0, 0], ["Cd", "1a", 0, 0, 0.2094], ["Zn", "1a", 0, 0, 0.4092], ["Zn", "1a", 0, 0, 0.6029], ["Zn", "1a", 0, 0, 0.7966], ["Zn", "1b", "1/3", "2/3", 0.1027], ["Zn", "1b", "1/3", "2/3", 0.3123], ["Zn", "1b", "1/3", "2/3", 0.506], ["Zn", "1b", "1/3", "2/3", 0.6998], ["Zn", "1b", "1/3", "2/3", 0.8932], ["S", "1a", 0, 0, 0.0791], ["S", "1a", 0, 0, 0.2885], ["S", "1a", 0, 0, 0.4822], ["S", "1a", 0, 0, 0.676], ["S", "1a", 0, 0, 0.8697], ["S", "1b", "1/3", "2/3", 0.1754], ["S", "1b", "1/3", "2/3", 0.3854], ["S", "1b", "1/3", "2/3", 0.5791], ["S", "1b", "1/3", "2/3", 0.7728], ["S", "1b", "1/3", "2/3", 0.9659]], "relaxed_in": "r²SCAN", "starting_structure": "a calculated one from the Materials Project"}, "values": {"spontaneous_polarisation_μC_per_cm2": 63.0, "switching_barrier_upper_bound_meV_per_atom": 183, "polar_well_depth_upper_bound_meV_per_atom": 183, "ideal_switching_field_upper_bound_MV_per_cm": 45.6, "its_components_along_the_axes_μC_per_cm2": {"c": 63.0}, "quanta_between_branches_μC_per_cm2": {"c": 124}, "shifts_along_the_polarisation_Å": {"Cd1": 0.57, "Cd2": 1.18, "Zn1": 1.12, "Zn2": 0.82, "Zn3": 0.51, "Zn4": 0.81, "Zn5": 0.42, "Zn6": 0.57, "Zn7": 1.06, "Zn8": 1.2, "S1": 0.05, "S2": -0.02, "S3": -0.05, "S4": 0.16, "S5": 0.12, "S6": -0.35, "S7": 0.04, "S8": 0.05, "S9": 0.06, "S10": -0.08}, "reference_band_gap_eV": 0.96, "reference_energy_above_the_crystal_meV_per_atom": 183, "reference_structure": {"space_group": "P-6m2", "cell": {"a": 4.028, "c": 30.252}, "sites": [["Cd", "2g", 0, 0, 0.4048], ["Zn", "1a", 0, 0, 0], ["Zn", "1d", "1/3", "2/3", 0.5], ["Zn", "2g", 0, 0, 0.2033], ["Zn", "2h", "1/3", "2/3", 0.0891], ["Zn", "2h", "1/3", "2/3", 0.2782], ["S", "1b", 0, 0, 0.5], ["S", "1c", "1/3", "2/3", 0], ["S", "2g", 0, 0, 0.0936], ["S", "2g", 0, 0, 0.2884], ["S", "2h", "1/3", "2/3", 0.1934], ["S", "2h", "1/3", "2/3", 0.391]]}}, "ground_state": {"method": "r²SCAN", "program": "dft", "energy_above_hull_meV_per_atom": 23, "magnetic_order": "none"}, "notes_on_the_results": {"notes": ["The path has a gap at every point that was calculated.", "A far one, in space group P4/mmm, lies 271 meV per atom above the crystal. It gives no polarisation, since it has no gap, or one under 0.15 eV, in r²SCAN (whose gaps are usually too narrow).", "Of three far references that were found, DFT was given only the nearest two."]}, "run_times": {"this_property": ["r²SCAN relaxation (20 atoms, 36 k-points, 10 steps): 39 s on 4 vCPUs (AMD EPYC).", "r²SCAN relaxation, 6 runs (20 atoms): from 15 s (162 k-points, 2 steps) to 57 s (260 k-points, 4 steps) on 16 vCPUs (AMD EPYC), summing to 3.4 min.", "r²SCAN single point with band energies (20 atoms, 64 k-points, bands at 53 k-points): 22 s on 16 vCPUs (AMD EPYC).", "r²SCAN single point with band energies, 2 runs (20 atoms, 64 k-points): 21 s (bands at 14 k-points) and 25 s (bands at 13 k-points) on 4 vCPUs (AMD EPYC).", "r²SCAN single point with Berry-phase polarisation, 6 runs (20 atoms, 98 k-points): 1.7 to 2.3 min each on 4 vCPUs (AMD EPYC), summing to 11 min.", "The learned potential PET-OMat, screening of polarisation-switching paths (20 atoms, 3 paths): 22 s on 4 vCPUs (AMD EPYC).", "r²SCAN single point (20 atoms, 256 k-points): 13 s on 16 vCPUs (AMD EPYC).", "Together these used 1.9 vCPU-hours."]}}